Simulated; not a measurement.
{"reaction": "[In(H₂O)₆]³⁺ + C₁₀H₁₂N₂O₈⁴⁻ ⇌ [In(C₁₀H₁₂N₂O₈)(H₂O)₂]⁻ + 4 H₂O", "what": "Binding of C₁₀H₁₂N₂O₈⁴⁻, to give In(III) with 1 × ethylenediaminetetraacetate, at a net charge of −1", "ligand": {"name": "ethylenediaminetetraacetate", "as_a_neutral_molecule": "C₁₀H₁₆N₂O₈", "SMILES_without_its_movable_protons,_and_with_its_donors_numbered": "[O-:3]C(=[O:7])C[N:1](CC([O-:4])=[O:8])CC[N:2](CC([O-:5])=[O:9])CC([O-:6])=[O:10]"}, "about": "An equilibrium in water at 25 °C and infinite dilution, of the sort that decides what wet etches, cleans and polishes dissolve and keep in solution. A complex here has one central atom, and is given in its lowest form found, with whatever number of bound waters that has. Ions and ligands are crossed to fill series, so many of these species would really precipitate, polymerise or react further, or form too slowly to be seen, and none of that is considered.", "series": ["Binding of C₁₀H₁₂N₂O₈⁴⁻, to give M(III) with 1 × ethylenediaminetetraacetate, at a net charge of −1", "Binding of L, with a charge of −4, to give In(III) with 1 × L, at a net charge of −1", "Binding of C₁₀H₁₂N₂O₈⁴⁻, to give In(III) with n × ethylenediaminetetraacetate, at a net charge of +3 − 4n"], "method": {"solvent": "There are two models of the water, both inside a continuum. The fuller one gives each solute 12 explicit outer waters, beyond any that are bound to its centre. The other has no outer waters. The continuum has no hydrogen bonds, and hydrates small or highly charged ions too weakly, so without outer waters a reaction that neutralises charge is often too favourable by many powers of ten.", "structures": "The learned potential OrbMol-v2, with a cheap continuum and corrections from DFT, searched the number of bound waters, the donors, the protons' places, the shape and the conformation. The lowest forms were then relaxed in B3LYP-D4 by PySCF, in C-PCM water with SMD's radii, with def2-SVP on H to F, def2-TZVP on heavier atoms (less the main groups' f functions), and diffuse functions on N, chalcogens and halogens. They were ranked by their free energy in ωB97M-V, the main method, less 8 kJ/mol for each bound water, which is our estimate of its gain from outer waters. The lowest was given outer waters, as were any close second and any likely form with one or two more bound waters, which may last only among outer ones. The lowest of those was then taken, by that method and the potential's vibrations, or by DFT's own where those were in doubt. It's used in every method. The model with no outer waters uses the form from which that cluster was begun, which needn't be its own lowest. Except under its clusters, a species is described below as it is with no outer waters.", "outer_waters": "The learned potential searched about 250 arrangements of the outer waters on that form, and B3LYP-D4 relaxed the whole of the likeliest cluster in which the solute keeps its protons and ligands. Its vibrations are from one-sided differences of DFT's forces, less the potential's estimate of their anharmonic error. A solute X has the chemical potential of X(H₂O)₁₂, less that of (H₂O)₁₂ at a twelfth of the liquid's concentration. One minimum so stands for the liquid's many arrangements. Bound waters may come off as it relaxes, which leaves more than 12 outer ones, and those further ones are subtracted at water's own chemical potential. The solute's conformation isn't searched again among the waters, so it may keep an inner hydrogen bond that they would really open. A free ligand, or an ion with only water's ligands, usually has the mean of two or three independent searches. Any CCSD(T) value with outer waters is ωB97M-V's, plus what CCSD(T) changes in the reaction without them, in which each proton is for this counted as H₃O⁺ less H₂O. There is none if a species has another form among the waters.", "free_energies": "All methods share the terms for nuclear motion: a rigid rotor with B3LYP-D4's unscaled harmonic vibrations, from differences of its forces, with Grimme's free-rotor entropy for modes under about 100 cm⁻¹. Small imaginary wavenumbers, which waters' nearly free turns often give, count as real. The terms include the spin's multiplicity and the symmetry number, which for a complex and its clusters is that of its donors on the nearest ideal polyhedron, halved if it's chiral and its ligand isn't. A linear complex has the whole molecule's, if that is larger. Other forms, conformers and orbital degeneracy aren't counted. Solutes are at 1 mol/L, and water is the pure liquid.", "energies": "Final energies are single points by PySCF, in the def2-TZVPD basis with density fitting, in SMD's continuum of water at 25 °C, with SMD18's radii for Br and I and at least 2 Å for each metal. Elements past Kr have def2's scalar-relativistic core potentials, and there is no other relativity, no spin–orbit coupling and no counterpoise correction. The second continuum is C-PCM, with 1.2 times the van der Waals radii (1.32 Å for H, and at least 2.4 Å for metals) and no surface tensions. The values in a vacuum are on the same structures. There most ions with two or more negative charges don't bind their last electrons, which only the basis holds in.", "water": "With outer waters, a water molecule's chemical potential is the step from (H₂O)₁₂ to (H₂O)₁₃, by the means of about 16 searches of each. Without them, it's that of one molecule in the continuum, at 55.34 mol/L.", "properties": "Charges, spins and Wiberg's bond orders are of ωB97M-V's orbitals in SMD, in intrinsic atomic orbitals that are built on the free atoms' Hartree–Fock orbitals. The frontier levels are that calculation's too, where the lowest empty one is often a diffuse state, and the dipole is about the centre of mass.", "tests": "Of 464 species that were searched again with twice the starts, 13 came out over 14 kJ/mol lower with outer waters, which is 2.5 powers of ten in a constant, and 13 as much higher. The largest fall was 25 kJ/mol. Of 925 searches of outer waters on ions that had several, 1 ended over 25 kJ/mol above their middle one, or the lower of two. Such a stray is left out, but wouldn't be noticed in a complex with a ligand, which nearly always has only one. In 189 reactions with no outer waters, ωB97M-V/def2-QZVPPD was 2.9 kJ/mol from the main method on average (4.2% of their free energies' mean size). In 189 reactions with no outer waters, ωB97M-V by Psi4 was 0.9 kJ/mol from the main method on average (1.3% of their free energies' mean size).", "runs": "The runs below include those on rival forms, whose warnings needn't apply to the forms that are used."}, "results": [{"model": "with 12 outer waters", "equation": "[In(H₂O)₆]³⁺ + C₁₀H₁₂N₂O₈⁴⁻ ⇌ [In(C₁₀H₁₂N₂O₈)(H₂O)₂]⁻ + 4 H₂O", "known_error": "Against 553 binding constants that were measured, or follow from measured constants, ωB97M-V's values with 12 outer waters were 2.5 powers of ten off on average (50% of their mean size), with a mean error of +1.8. The other methods' average misses were: PBE0-D3(BJ) 3.3, r²SCAN-D4 2.9, CCSD(T) 2.5 (on 131). Between like-charged cases that differ only in the ion or the ligand, the 2741 changes were off by 67% of their measured mean size, and 92% of the 1754 of a power of ten or more had the right sign. Within one oxidation state, the 2708 changes were off by 67% of their measured mean size, and 92% of the 1736 of a power of ten or more had the right sign. The check of ωB97M-V, whose marks were 2 powers of ten, 50% and 85%, was missed. For the 80 with a ligand that we class, like this one, as binding by three or more donors, the mean error was +6.2, with a standard deviation of 4.0. For the 6 with this case's charges, the mean error was +11.4, with a standard deviation of 2.8. For the 17 with this ion, the mean error was +0.4, with a standard deviation of 2.4. For the 21 with this ligand, the mean error was +11.7, with a standard deviation of 2.4.", "scatter": "Independent searches of one solute's outer waters scatter by about 6 kJ/mol, which here is a standard deviation of about 1.4 in the value.", "log₁₀ K of binding": {"ωB97M-V": 40.3, "PBE0-D3(BJ)": 38.6, "r²SCAN-D4": 41.1}, "agreement": "The 3 methods agree in sign, and span 2.5, or 6% of ωB97M-V's value. They share the structures and the model of the water, whose errors aren't in that spread."}, {"model": "with no outer waters", "equation": "[In(H₂O)₆]³⁺ + C₁₀H₁₂N₂O₈⁴⁻ ⇌ [In(C₁₀H₁₂N₂O₈)(H₂O)₂]⁻ + 4 H₂O", "known_error": "Against 553 binding constants that were measured, or follow from measured constants, ωB97M-V's values with no outer waters were 9.3 powers of ten off on average (185% of their mean size), with a mean error of +9.3. The other methods' average misses were: PBE0-D3(BJ) 10.0, r²SCAN-D4 10.1, LC-ωPBE-D3(BJ) 10.4, CCSD(T) 9.1 (on 188). Between like-charged cases that differ only in the ion or the ligand, the 2741 changes were off by 121% of their measured mean size, and 93% of the 1754 of a power of ten or more had the right sign. Within one oxidation state, the 2708 changes were off by 120% of their measured mean size, and 93% of the 1736 of a power of ten or more had the right sign. The check of ωB97M-V, whose marks were 2 powers of ten, 50% and 85%, was missed. For the 80 with a ligand that we class, like this one, as binding by three or more donors, the mean error was +16.8, with a standard deviation of 9.9. For the 6 with this case's charges, the mean error was +37.6, with a standard deviation of 11.6. For the 17 with this ion, the mean error was +11.2, with a standard deviation of 5.1. For the 21 with this ligand, the mean error was +27.0, with a standard deviation of 9.8.", "log₁₀ K of binding": {"ωB97M-V": 61.1, "PBE0-D3(BJ)": 60.0, "r²SCAN-D4": 60.8, "LC-ωPBE-D3(BJ)": 62.1}, "agreement": "The 4 methods agree in sign, and span 2.1, or 3% of ωB97M-V's value. They share the structures and the model of the water, whose errors aren't in that spread.", "in_another_continuum": {"ωB97M-V in C-PCM": 87.0}}], "free_energy's_parts_kJ_per_mol": {"ωB97M-V energy in a vacuum": -4195.9, "ωB97M-V SMD solvation": 3892.6, "B3LYP-D4 nuclear motion, with spin and symmetry": -45.7, "total with no outer waters": -348.9, "ωB97M-V change to the model with outer waters": 119.1, "total with 12 outer waters": -229.8}, "species": [{"species": "[In(H₂O)₆]³⁺", "spin": "singlet", "coordination_number": 6, "shape": "octahedral", "bonds_to_the_centre": [{"donor": "H₂O", "B3LYP-D4_lengths_Å": [2.191, 2.192, 2.193, 2.193, 2.197, 2.199], "ωB97M-V_bond_orders": [0.33, 0.33, 0.33, 0.33, 0.33, 0.33]}], "ωB97M-V_charges_e": {"In": 1.79, "H₂O, on average": 0.2}, "most_positive_proton": {"on": "O", "ωB97M-V_charge_e": 0.451, "B3LYP-D4_bond_length_Å": 0.974}, "ωB97M-V_levels_eV": {"highest filled": -13.05, "lowest empty": -0.287}, "ωB97M-V_dipole_D": 6.04, "ωB97M-V_SMD_solvation_energy_kJ_per_mol": -1974.4, "B3LYP-D4_zero_point_energy_kJ_per_mol": 389.9, "symmetry_number": 24, "searched": {"relaxations by the learned potential": 264, "constitutions ranked by DFT": 9, "forms that DFT began to relax": 6}, "other_forms": [{"form": "[In(H₂O)₇]³⁺", "spin": "singlet", "shape": "capped trigonal prismatic", "donors": {"H₂O": 7}, "free_energy_above_it_with_no_outer_waters_kJ_per_mol": {"ωB97M-V": 15.3, "PBE0-D3(BJ)": 21.7, "r²SCAN-D4": 11.4, "LC-ωPBE-D3(BJ)": 23.9}}, {"form": "[In(H₂O)₈]³⁺", "spin": "singlet", "shape": "square antiprismatic", "donors": {"H₂O": 8}, "free_energy_above_it_with_no_outer_waters_kJ_per_mol": {"ωB97M-V": 23.5, "PBE0-D3(BJ)": 35.5, "r²SCAN-D4": 18.6, "LC-ωPBE-D3(BJ)": 40.1}}], "forms_compared_with_outer_waters": {"about": "Each is from its own search, and as DFT left it. Their free energies are by ωB97M-V and the learned potential's vibrations, and are unsure by about 10 kJ/mol. ", "forms": [{"form": "[In(H₂O)₆]³⁺", "spin": "singlet", "shape": "octahedral", "donors": {"H₂O": 6}, "free_energy_kJ_per_mol": 0}, {"form": "[In(H₂O)₈]³⁺", "spin": "singlet", "shape": "dodecahedral", "donors": {"H₂O": 8}}]}, "its_clusters_with_outer_waters": [{"hydrogen_bonds_given_to_the_outer_waters": 12, "hydrogen_bonds_taken_from_them": 3, "ωB97M-V_charge_on_them_e": 0.91, "B3LYP-D4_bonds_to_the_centre_Å": {"H₂O": [2.196, 2.199, 2.2, 2.203, 2.204, 2.215]}, "ωB97M-V_chemical_potential_less_that_with_no_outer_waters_kJ_per_mol": -68.6}, {"hydrogen_bonds_given_to_the_outer_waters": 12, "hydrogen_bonds_taken_from_them": 2, "ωB97M-V_charge_on_them_e": 0.98, "B3LYP-D4_bonds_to_the_centre_Å": {"H₂O": [2.168, 2.185, 2.198, 2.198, 2.219, 2.233]}, "ωB97M-V_chemical_potential_less_that_with_no_outer_waters_kJ_per_mol": -74.7}]}, {"species": "C₁₀H₁₂N₂O₈⁴⁻", "spin": "singlet", "ωB97M-V_most_negative_donor's_charge_e": -0.8, "ωB97M-V_levels_eV": {"highest filled": -7.867, "lowest empty": 1.064}, "ωB97M-V_dipole_D": 9.21, "ωB97M-V_SMD_solvation_energy_kJ_per_mol": -2376.1, "B3LYP-D4_zero_point_energy_kJ_per_mol": 605.6, "symmetry_number": 1, "searched": {"relaxations by the learned potential": 352, "constitutions ranked by DFT": 1, "forms that DFT began to relax": 5}, "its_clusters_with_outer_waters": [{"hydrogen_bonds_given_to_the_outer_waters": 0, "hydrogen_bonds_taken_from_them": 13, "ωB97M-V_charge_on_them_e": -1.1, "ωB97M-V_chemical_potential_less_that_with_no_outer_waters_kJ_per_mol": -44.9}, {"hydrogen_bonds_given_to_the_outer_waters": 0, "hydrogen_bonds_taken_from_them": 13, "ωB97M-V_charge_on_them_e": -1.1, "ωB97M-V_chemical_potential_less_that_with_no_outer_waters_kJ_per_mol": -43.7}, {"hydrogen_bonds_given_to_the_outer_waters": 0, "hydrogen_bonds_taken_from_them": 13, "ωB97M-V_charge_on_them_e": -1.13, "ωB97M-V_chemical_potential_less_that_with_no_outer_waters_kJ_per_mol": -47.0}]}, {"species": "[In(C₁₀H₁₂N₂O₈)(H₂O)₂]⁻", "spin": "singlet", "coordination_number": 8, "shape": "dodecahedral", "bonds_to_the_centre": [{"donor": "carboxyl O of C₁₀H₁₂N₂O₈", "B3LYP-D4_lengths_Å": [2.213, 2.215, 2.232, 2.232], "ωB97M-V_bond_orders": [0.35, 0.35, 0.33, 0.32]}, {"donor": "amine N of C₁₀H₁₂N₂O₈", "B3LYP-D4_lengths_Å": [2.459, 2.46], "ωB97M-V_bond_orders": [0.22, 0.22]}, {"donor": "H₂O", "B3LYP-D4_lengths_Å": [2.451, 2.457], "ωB97M-V_bond_orders": [0.19, 0.19]}], "ωB97M-V_charges_e": {"In": 1.41, "C₁₀H₁₂N₂O₈": -2.63, "H₂O, on average": 0.11}, "most_positive_proton": {"on": "O", "ωB97M-V_charge_e": 0.42, "B3LYP-D4_bond_length_Å": 0.971}, "ωB97M-V_levels_eV": {"highest filled": -9.474, "lowest empty": 0.5}, "ωB97M-V_dipole_D": 6.09, "ωB97M-V_SMD_solvation_energy_kJ_per_mol": -334.7, "B3LYP-D4_zero_point_energy_kJ_per_mol": 752.8, "symmetry_number": 1.0, "searched": {"relaxations by the learned potential": 1188, "constitutions ranked by DFT": 57, "forms that DFT began to relax": 12}, "other_forms": [{"form": "[In(C₁₀H₁₂N₂O₈)(H₂O)]⁻", "spin": "singlet", "shape": "pentagonal bipyramidal", "donors": {"carboxyl O of C₁₀H₁₂N₂O₈": 4, "amine N of C₁₀H₁₂N₂O₈": 2, "H₂O": 1}, "free_energy_above_it_with_no_outer_waters_kJ_per_mol": {"ωB97M-V": -16.2, "PBE0-D3(BJ)": -24.2, "r²SCAN-D4": -15.7, "LC-ωPBE-D3(BJ)": -25.2}}, {"form": "[In(C₁₀H₁₂N₂O₈)]⁻", "spin": "singlet", "shape": "octahedral", "donors": {"carboxyl O of C₁₀H₁₂N₂O₈": 4, "amine N of C₁₀H₁₂N₂O₈": 2}, "free_energy_above_it_with_no_outer_waters_kJ_per_mol": {"ωB97M-V": -1.3, "PBE0-D3(BJ)": -16.3, "r²SCAN-D4": 0.2, "LC-ωPBE-D3(BJ)": -18.8}}], "B3LYP-D4_harmonic_wavenumbers_cm⁻¹": "41 49 56 68 75 83 101 106 121 126 129 135 146 154 156 165 176 183 190 191 210 238 239 248 255 297 303 363 372 379 387 432 456 458 460 477 494 499 515 530 553 565 594 604 632 671 725 732 742 745 852 878 934 937 941 944 977 989 992 997 1016 1037 1082 1136 1140 1141 1198 1237 1268 1282 1283 1313 1330 1336 1345 1352 1354 1385 1396 1399 1404 1404 1413 1434 1436 1445 1448 1469 1476 1580 1581 1626 1630 1632 1640 3038 3046 3052 3053 3056 3057 3112 3112 3118 3120 3122 3134 3740 3742 3818 3819", "B3LYP-D4_atoms_Å": "In 0.000 0.000 0.000; O -0.727 -1.920 0.876; C -0.784 -2.089 2.143; O -1.187 -3.132 2.686; C -0.391 -0.913 3.039; N 0.488 0.086 2.408; C 0.134 1.448 2.823; C -1.096 1.978 2.084; O -1.383 1.443 0.954; O -1.737 2.915 2.588; C 1.919 -0.221 2.610; C 2.390 -1.365 1.722; N 2.197 -1.070 0.287; C 3.190 -0.109 -0.222; C 2.776 1.361 -0.132; O 1.527 1.627 -0.067; O 3.668 2.226 -0.178; C 2.146 -2.279 -0.542; C 1.353 -2.064 -1.833; O 0.495 -1.111 -1.849; O 1.548 -2.834 -2.788; H -1.342 -0.434 3.318; H 0.058 -1.304 3.966; H -0.037 1.519 3.909; H 0.962 2.127 2.572; H 2.498 0.688 2.403; H 2.109 -0.491 3.662; H 3.455 -1.559 1.934; H 1.843 -2.286 1.961; H 4.161 -0.239 0.282; H 3.357 -0.294 -1.294; H 1.626 -3.073 0.012; H 3.152 -2.652 -0.793; O -2.194 -0.535 -0.954; O -0.559 1.559 -1.815; H -2.099 -0.745 -1.897; H -2.395 -1.386 -0.530; H 0.151 2.217 -1.731; H -1.370 2.042 -1.588", "forms_compared_with_outer_waters": {"about": "Each is from its own search, and as DFT left it. Their free energies are by ωB97M-V and the learned potential's vibrations, and are unsure by about 10 kJ/mol. ", "forms": [{"form": "[In(C₁₀H₁₂N₂O₈)(H₂O)₂]⁻", "spin": "singlet", "shape": "square antiprismatic", "donors": {"carboxyl O of C₁₀H₁₂N₂O₈": 4, "amine N of C₁₀H₁₂N₂O₈": 2, "H₂O": 2}, "free_energy_kJ_per_mol": 0}, {"form": "[In(C₁₀H₁₂N₂O₈)(H₂O)]⁻", "spin": "singlet", "shape": "pentagonal bipyramidal", "donors": {"carboxyl O of C₁₀H₁₂N₂O₈": 4, "amine N of C₁₀H₁₂N₂O₈": 2, "H₂O": 1}, "free_energy_kJ_per_mol": 1}]}, "its_clusters_with_outer_waters": [{"hydrogen_bonds_given_to_the_outer_waters": 4, "hydrogen_bonds_taken_from_them": 9, "ωB97M-V_charge_on_them_e": -0.28, "B3LYP-D4_bonds_to_the_centre_Å": {"carboxyl O of C₁₀H₁₂N₂O₈": [2.234, 2.238, 2.259, 2.272], "amine N of C₁₀H₁₂N₂O₈": [2.476, 2.478], "H₂O": [2.351, 2.355]}, "ωB97M-V_chemical_potential_less_that_with_no_outer_waters_kJ_per_mol": -33.9}], "the_first_cluster's_B3LYP-D4_atoms_Å": "In 0.000 0.000 0.000; O -0.768 -1.908 0.966; C -1.030 -1.947 2.214; O -1.543 -2.923 2.797; C -0.739 -0.695 3.033; N 0.293 0.177 2.452; C 0.055 1.584 2.795; C -0.951 2.256 1.869; O -1.258 1.678 0.782; O -1.397 3.379 2.206; C 1.662 -0.262 2.802; C 2.142 -1.448 1.975; N 2.117 -1.177 0.522; C 3.211 -0.285 0.105; C 2.869 1.197 0.169; O 1.650 1.534 0.176; O 3.817 2.021 0.158; C 2.110 -2.407 -0.277; C 1.468 -2.190 -1.643; O 0.560 -1.294 -1.732; O 1.829 -2.899 -2.602; H -1.693 -0.146 3.076; H -0.482 -0.987 4.064; H -0.282 1.705 3.838; H 0.991 2.150 2.689; H 2.338 0.591 2.667; H 1.711 -0.542 3.868; H 3.168 -1.697 2.298; H 1.525 -2.333 2.169; H 4.126 -0.474 0.690; H 3.459 -0.477 -0.951; H 1.503 -3.167 0.234; H 3.122 -2.820 -0.410; O -2.168 -0.397 -0.830; O -0.085 1.426 -1.867; H -2.342 -1.296 -1.204; H -2.420 0.210 -1.551; H 0.050 2.386 -1.672; H -0.882 1.359 -2.448; O -2.246 -5.315 1.696; H -3.214 -5.338 1.642; H -2.031 -4.434 2.097; O 3.136 3.475 -2.182; H 2.963 2.678 -2.727; H 3.460 3.106 -1.332; O 1.919 -1.283 -4.852; H 1.851 -1.921 -4.102; H 1.009 -1.218 -5.181; O -1.142 -1.463 -3.929; H -1.794 -2.030 -3.462; H -0.439 -1.358 -3.246; O -0.994 -4.208 -0.530; H -0.820 -3.390 -0.007; H -1.467 -4.773 0.120; O 0.565 4.057 -1.493; H 0.179 4.652 -2.153; H 1.512 3.928 -1.771; O 2.226 1.113 -3.401; H 2.174 0.294 -3.942; H 1.396 1.126 -2.876; O 0.618 5.128 1.062; H -0.071 4.637 1.549; H 0.562 4.775 0.144; O 3.174 4.247 1.788; H 3.367 3.502 1.180; H 2.264 4.538 1.549; O -2.283 0.911 -3.345; H -1.923 0.071 -3.739; H -2.582 1.468 -4.077; O -2.896 4.528 0.178; H -2.986 3.837 -0.495; H -2.374 4.097 0.897; O -2.693 -2.805 -2.049; H -3.600 -3.141 -2.002; H -2.129 -3.444 -1.531"}], "run_times": ["a search by a learned potential (OrbMol-v2, with a cheap continuum), with single points by B3LYP-D4 in C-PCM water in PySCF, 2 runs (3 to 25 atoms): 18 to 179 s each on 8 vCPUs (AMD EPYC).", "relaxation of the likeliest forms by B3LYP-D4 in C-PCM water, in PySCF, 2 runs (19 to 25 atoms): 99 to 591 s each on 8 vCPUs (AMD EPYC, Intel Xeon).", "a search by a learned potential (OrbMol-v2, with a cheap continuum), with single points and forces by B3LYP-D4 in C-PCM water in PySCF (25 atoms): 411 s on 8 vCPUs (AMD EPYC).", "relaxation of the likeliest forms by B3LYP-D4 in C-PCM water, in PySCF (3 atoms): 17 s on 4 vCPUs (AMD EPYC).", "vibrations by B3LYP-D4 in C-PCM water, in PySCF (3 atoms): 5 s on 4 vCPUs (AMD EPYC).", "def2-TZVPD single points in PySCF, in four functionals in SMD water, and in ωB97M-V also in C-PCM and a vacuum, 5 runs (3 to 25 atoms): 11 to 590 s each on 4 vCPUs (AMD EPYC, Intel Xeon).", "vibrations by B3LYP-D4 in C-PCM water, in PySCF, 3 runs (19 to 25 atoms): 238 to 566 s each on 16 vCPUs (AMD EPYC, Intel Xeon).", "a search of outer waters by a learned potential (OrbMol-v2, with a cheap continuum), 9 runs (55 to 75 atoms): 778 to 2,399 s each on 32 vCPUs (AMD EPYC, Intel Xeon).", "relaxation with outer waters by B3LYP-D4 in C-PCM water, in PySCF, 4 runs (55 to 61 atoms): 725 to 1,228 s each on 16 vCPUs (AMD EPYC, Intel Xeon).", "def2-TZVPD single points in PySCF, in three functionals in SMD water, 2 runs (55 atoms): 1,072 to 1,727 s each on 16 vCPUs (AMD EPYC).", "def2-TZVPD single points in PySCF, in three functionals in SMD water, 2 runs (61 atoms): 846 to 1,000 s each on 32 vCPUs (AMD EPYC, Intel Xeon).", "vibrations with outer waters by B3LYP-D4 in C-PCM water, in PySCF, 26 runs (55 to 75 atoms): 1,533 to 4,991 s each on 32 vCPUs (AMD EPYC, Intel Xeon).", "a search by a learned potential (OrbMol-v2, with a cheap continuum), with single points by B3LYP-D4 in C-PCM water in PySCF, 2 runs (32 to 45 atoms): 749 to 1,308 s each on 16 vCPUs (AMD EPYC).", "relaxation of the likeliest forms by B3LYP-D4 in C-PCM water, in PySCF, 3 runs (32 to 39 atoms): 626 to 1,593 s each on 16 vCPUs (AMD EPYC).", "def2-TZVPD single points in PySCF, in four functionals in SMD water, and in ωB97M-V also in C-PCM and a vacuum, 4 runs (32 atoms): 1,135 to 1,642 s each on 8 vCPUs (AMD EPYC).", "vibrations by B3LYP-D4 in C-PCM water, in PySCF, 5 runs (32 to 39 atoms): 958 to 2,956 s each on 32 vCPUs (AMD EPYC).", "relaxation with outer waters by B3LYP-D4 in C-PCM water, in PySCF, 5 runs (68 to 75 atoms): 1,056 to 1,557 s each on 32 vCPUs (AMD EPYC).", "def2-TZVPD single points in PySCF, in three functionals in SMD water, 5 runs (68 to 75 atoms): 1,332 to 1,766 s each on 60 vCPUs (AMD EPYC, Intel Xeon).", "a search by a learned potential (OrbMol-v2, with a cheap continuum), with single points and forces by B3LYP-D4 in C-PCM water in PySCF, 2 runs (45 to 48 atoms): 2,201 to 2,365 s each on 16 vCPUs (AMD EPYC).", "def2-TZVPD single points in PySCF, in four functionals in SMD water, and in ωB97M-V also in C-PCM and a vacuum, 7 runs (33 to 39 atoms): 934 to 1,570 s each on 16 vCPUs (AMD EPYC, Intel Xeon)."]}